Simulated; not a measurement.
{"formula": "CsAs2Te4", "space_group": "P1", "property": "orbital make-up of the electronic states", "method": {"name": "r²SCAN+rVV10, with Löwdin's projections of the states", "program": "our DFT code", "known_error": "In our tests on 61 crystals, our DFT code and VASP agreed within 0.05 eV on a centre and 1 point on a share nine times in ten, but another choice of orbitals often changes a share by 10 to 60% of itself, and typically moves a centre by 0.1 eV, or by 0.3 for an early metal's d and 0.7 for a metal's p."}, "notes": ["Our DFT code projects the states on free atoms' orbitals, made orthogonal by Löwdin's method, and our own script averages over energy, so counts and shares are approximate.", "A shell's centre is the mean energy of the middle 80% of its filled states, over all its element's atoms, and its marks are the means around their 10% and 90% points. Its count includes its share of the bonds, so a formally empty shell has one too.", "Energies are from the valence-band top, and states are counted down to −17 eV. A shell may have gaps between its marks, so its centre is a mean and needn't be a level. Weight in a distant band can pull a mark far out, and the centre too.", "The shares of the highest filled and the lowest empty state are means over any states that are degenerate with them. Those within 0.3 eV can differ, since a flatter band nearby can outweigh that state.", "The rest of the states lies in shells that aren't named, such as most elements' outer s, or in no orbital, as between the atoms. Most metals' empty p shells aren't projected on, so their neighbours' counts and shares take in part of that weight.", "The empty d shell of Cs isn't projected on, so the other atoms' shares take in part of that weight.", "These states are calculated without spin–orbit coupling, which would split Cs 5p and Te 5p.", "The remaining notes are on the crystal's structure and ground state.", "Without spin–orbit coupling, a narrow gap in r²SCAN+rVV10 of a compound of Sb, Te, Hg or Tl can be too wide as well as too narrow."], "structure": {"cell": {"a": 7.215, "b": 7.594, "c": 10.135, "alpha": 76.72, "beta": 78.34, "gamma": 80.34}, "sites": [["Cs", "1a", 0, 0, 0], ["Cs", "1a", 0.2724, 0.3066, 0.6062], ["As", "1a", 0.0753, 0.9444, 0.48], ["As", "1a", 0.5263, 0.4588, 0.2513], ["As", "1a", 0.6717, 0.5889, 0.8827], ["As", "1a", 0.6965, 0.6517, 0.483], ["Te", "1a", 0.0205, 0.516, 0.9611], ["Te", "1a", 0.0479, 0.6877, 0.3471], ["Te", "1a", 0.2454, 0.7773, 0.6867], ["Te", "1a", 0.5036, 0.3162, 0.0398], ["Te", "1a", 0.5193, 0.7933, 0.1253], ["Te", "1a", 0.7089, 0.9309, 0.5916], ["Te", "1a", 0.7384, 0.3689, 0.692], ["Te", "1a", 0.894, 0.3449, 0.2434]], "relaxed_in": "r²SCAN+rVV10", "starting_structure": "a calculated one from the Alexandria database"}, "values": {"filled_shells": {"Cs 5p": {"electrons_per_atom": 6.0, "centre_eV": -8.44, "lower_mark_eV": -8.8, "upper_mark_eV": -8.2}, "As 4s": {"electrons_per_atom": 1.8, "centre_eV": -10.66, "lower_mark_eV": -13.6, "upper_mark_eV": -4.6}, "As 4p": {"electrons_per_atom": 3.1, "centre_eV": -3.42, "lower_mark_eV": -8.5, "upper_mark_eV": -1.2}, "Te 5s": {"electrons_per_atom": 1.9, "centre_eV": -10.62, "lower_mark_eV": -13.0, "upper_mark_eV": -6.7}, "Te 5p": {"electrons_per_atom": 4.2, "centre_eV": -2.18, "lower_mark_eV": -5.6, "upper_mark_eV": -0.5}}, "shares_within_0.3_eV_of_the_valence_band_top_percent": {"Te 5p": 84, "As 4p": 10, "As 4s": 2, "Te 5s": 2, "the rest": 3}, "shares_within_0.3_eV_of_the_conduction_band_bottom_percent": {"Te 5p": 63, "As 4p": 23, "As 4s": 5, "Te 5s": 3, "the rest": 6}, "shares_of_the_highest_filled_state_percent": {"Te 5p": 81, "As 4p": 13, "Te 5s": 3, "As 4s": 1, "the rest": 2}, "shares_of_the_lowest_empty_state_percent": {"Te 5p": 63, "As 4p": 23, "As 4s": 6, "Te 5s": 3, "the rest": 6}}, "ground_state": {"method": "r²SCAN+rVV10", "program": "our DFT code", "energy_above_hull_meV_per_atom": 60, "magnetic_order": "none"}, "notes_on_the_results": {"notes": ["The highest energy at which Cs 5p holds most of the states is −8.18 eV, with no empty range between that and the next filled states."]}, "run_times": {"this_property": ["Our DFT code, r²SCAN+rVV10 single point with density of states (14 atoms, 48 k-points, 384-point k-mesh for the density of states): 3.3 min on 16 vCPUs (Intel Xeon)."]}}